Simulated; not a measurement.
{"formula": "LaRuRh2Ga4", "space_group": "R-3m", "property": "plasma frequency and Fermi velocity", "method": {"name": "r²SCAN", "program": "The DFT code and BoltzTraP2 26.3.1", "known_error": "In our tests on 28 metals, its plasma frequencies missed the measured ones by 13% in the median and were mostly too high, most of all in the magnets Fe and FeSn, at 1.7 and 2.6 times the measured."}, "notes": ["BoltzTraP2 interpolated the bands from 438 irreducible k-points. The sums over the Fermi surface are at 300 K, without spin–orbit coupling. The plasma frequency is Drude's, unscreened. All electrons are taken to have one mean free path λ, which isn't calculated. Correlations that make electrons heavier are left out."], "structure": {"cell": {"a": 4.216, "c": 26.957}, "sites": [["La", "3a", 0, 0, 0], ["Ru", "3b", 0, 0, 0.5], ["Rh", "6c", 0, 0, 0.2332], ["Ga", "6c", 0, 0, 0.1339], ["Ga", "6c", 0, 0, 0.4066]], "relaxed_in": "r²SCAN", "starting_structure": "a calculated one from the Alexandria database"}, "values": {"plasma_frequency_eV": 3.94, "rms_fermi_velocity_1e5_m_per_s": 5.29, "resistivity_times_mean_free_path_1e-16_ohm_m2": 17.5, "lowest_plasma_frequency_eV": 1.98, "highest_plasma_frequency_eV": 4.62, "resistivity_times_mean_free_path_along_best_axis_1e-16_ohm_m2": 12.8, "resistivity_times_mean_free_path_along_worst_axis_1e-16_ohm_m2": 66.1}, "ground_state": {"method": "r²SCAN", "program": "dft", "energy_above_hull_meV_per_atom": 54, "magnetic_order": "none"}, "notes_on_the_results": {"notes": ["The plasma frequency is 4.62 eV in the ab plane and 1.98 along c, with a root mean square of 3.94. On their own k-mesh, these sums have 0.37 states per eV and atom at the Fermi level.", "The resistivity times λ is 12.8 × 10⁻¹⁶ Ω m² in the ab plane and 66.1 along c, with a harmonic mean of 17.5."]}, "run_times": {"this_property": ["r²SCAN single point with band energies (8 atoms, 392 k-points, bands at 66 k-points): 19 s on 4 vCPUs (AMD EPYC).", "r²SCAN single point with band energies, 4 runs (8 atoms, 392 k-points): from 10 s (bands at 169 k-points) to 11 s (bands at 320 k-points) on 16 vCPUs (AMD EPYC), summing to 43 s.", "BoltzTraP2, band interpolation and Boltzmann transport, 3 runs (8 atoms, 6 bands): from 5 s (66 irreducible k-points) to 5 s (438 irreducible k-points) on 4 vCPUs (AMD EPYC), summing to 15 s.", "Together these used 14 vCPU-minutes."]}}